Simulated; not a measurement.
{"formula": "Sr2BiGaTe5", "space_group": "Cmc2_1", "property": "relaxed structure and formation energy", "method": {"name": "r²SCAN+rVV10", "program": "dft"}, "notes": ["The values with spin–orbit coupling rest on a further run, with no atom moved. All the others leave it out. In our tests on four compounds of Pb, formation energies lay 0.12 eV per atom below measured enthalpies on average without the coupling, and 0.03 below with it.", "The hull is built from a list of measured and predicted phases of these elements, in the same method. Most of those were relaxed by a learned potential and then loosely by DFT, which in a few left the potential's cell as it was.", "Without spin–orbit coupling, which lowers free atoms of Tl, Pb, Bi and Po, the cohesive energy is too high.", "A label such as Sr1 counts that element's sites, in the structure's order.", "Our list of phases has no other structure of this formula, so none was compared.", "Its two gaps alone don't show whether spin–orbit coupling has inverted the bands.", "Without spin–orbit coupling, the gap in r²SCAN+rVV10 of a compound of Pb, Bi or Po can be far wider than the real one, as it is in PbTe and Bi₂Te₃.", "With spin–orbit coupling a gap in r²SCAN+rVV10 is usually too narrow, unless the bands are inverted, so it needn't be nearer the real one than the gap without."], "structure": {"cell": {"a": 4.391, "b": 19.922, "c": 13.756}, "sites": [["Sr", "4a", 0, 0.1132, 0], ["Sr", "4a", 0, 0.1246, 0.3605], ["Bi", "4a", 0, 0.2079, 0.656], ["Ga", "4a", 0, 0.4403, 0.253], ["Te", "4a", 0, 0.0409, 0.6427], ["Te", "4a", 0, 0.2849, 1.0008], ["Te", "4a", 0, 0.3149, 0.3212], ["Te", "4a", 0, 0.3567, 0.6786], ["Te", "4a", 0, 0.4957, 0.9163]], "relaxed_in": "r²SCAN+rVV10", "before_relaxation": {"source": "a calculated one from the Alexandria database", "space_group": "Cmc2_1", "cell": {"a": 4.445, "b": 20.316, "c": 13.766}, "sites": [["Sr", "4a", 0, 0.1123, 0], ["Sr", "4a", 0, 0.1231, 0.3636], ["Bi", "4a", 0, 0.2105, 0.6543], ["Ga", "4a", 0, 0.4376, 0.2451], ["Te", "4a", 0, 0.0455, 0.6323], ["Te", "4a", 0, 0.2816, 0.9972], ["Te", "4a", 0, 0.3144, 0.3188], ["Te", "4a", 0, 0.3579, 0.6794], ["Te", "4a", 0, 0.4977, 0.9101]]}}, "values": {"formation_energy_eV_per_atom": -1.082, "energy_above_hull_meV_per_atom": 14, "cohesive_energy_eV_per_atom": 3.52, "band_gap_eV": 0.87, "gap_is_direct": false, "least_direct_gap_eV": 0.97, "density_g_per_cm3": 6.03, "volume_Å3_per_atom": 33.43, "magnetic_order": "none", "formation_energy_with_spin_orbit_eV_per_atom": -1.05, "band_gap_with_spin_orbit_eV": 0.74, "least_direct_gap_with_spin_orbit_eV": 0.74, "dimensions_of_bonding": 3, "is_polar": true, "nearest_neighbours_Å": {"Ga–Te": 2.58, "Bi–Te": 2.98, "Sr–Te": 3.34}, "neighbours": {"Sr1": "8 Te at 3.35 to 3.64 Å", "Sr2": "8 Te at 3.34 to 4.23 Å [1 more Te at 4.45 Å]", "Bi": "6 Te at 2.98 to 3.33 Å [BiTe₆ octahedron, uneven bonds, angles 84 to 94°]", "Ga": "4 Te (1 at 2.58, 1 at 2.67 and 2 at 2.69 Å) [GaTe₄ tetrahedron, angles 99 to 115°]", "Te1": "2 Ga at 2.69 Å (109° apart), 1 Bi at 3.33 Å and 2 Sr at 3.64 and 4.23 Å", "Te2": "2 Bi at 3.07 Å (91° apart) and 3 Sr (1 at 3.42 and 2 at 3.44 Å)", "Te3": "1 Ga at 2.67 Å, 2 Bi at 3.19 Å and 3 Sr (2 at 3.59 and 1 at 3.83 Å)", "Te4": "1 Bi at 2.98 Å and 4 Sr at 3.35 Å", "Te5": "1 Ga at 2.58 Å and 4 Sr (2 at 3.34 and 2 at 3.41 Å)"}, "shortest_distances_of_other_pairs_Å": {"Bi–Ga": 3.91}, "lowest_mixture_of_other_formulas": [{"formula": "SrGa2Te4", "space_group": "Cccm", "share_of_atoms": 0.389, "formation_energy_eV_per_atom": -0.876, "structure_is_from": "the Materials Project"}, {"formula": "SrTe", "space_group": "Fm-3m", "share_of_atoms": 0.333, "formation_energy_eV_per_atom": -2.04, "structure_is_from": "the Materials Project"}, {"formula": "Bi2Te3", "space_group": "R-3m", "share_of_atoms": 0.278, "formation_energy_eV_per_atom": -0.268, "structure_is_from": "the Materials Project"}], "energy_above_that_mixture_meV_per_atom": 14}, "notes_on_the_results": {"notes": ["DFT reaches this structure both by itself and after a learned potential has taken the relaxation's first steps. No distortion of lower symmetry was looked for, except any that an order of spins or orbitals brings, so the crystal may be unstable against one.", "Through its 8 Te, Sr1 shares faces with 3 Sr, edges with 3 Sr, 3 Bi and 2 Ga, and corners with 4 Sr, 3 Bi and 2 Ga. Through its 8 Te, Sr2 shares faces with 3 Sr and 1 Bi, edges with 3 Sr and 2 Bi, and corners with 4 Sr, 2 Bi and 5 Ga. Through its 6 Te, Bi shares a face with 1 Sr, edges with 5 Sr, 2 Bi and 2 Ga, and corners with 5 Sr. Through its 4 Te, Ga shares edges with 2 Sr and 2 Bi, and corners with 7 Sr and 2 Ga (Ga–Te–Ga 109°).", "The formation energy is relative to fcc Sr (ferromagnetic in r²SCAN+rVV10, unlike the real metal; the moments lower that metal by about 8 meV per Sr atom), rhombohedral Bi, α-Ga and trigonal Te.", "No moments survive from a start with parallel spins.", "The band gap is indirect, from a point near k = (0.2, 1, 0) to Γ. The least direct gap lies at Γ. Here k is in the reciprocal axes of the conventional cell."], "on_the_method": {"known_error": "On compounds with a large volume per atom in our tests, it missed measured formation enthalpies by 0.06 eV per atom and volumes by 1.7% on average. Its competing phases and elements may have used any of our builds. Put on one zero, their energies agreed within 0.13 meV per atom in nine of ten, but about one magnetic run in fifty ended in another state."}}, "run_times": {"relaxation_and_ground_state": ["The learned potential PET-MAD, first guess at the structure, which DFT may not use (18 atoms): 18 s on 4 vCPUs (AMD EPYC).", "r²SCAN+rVV10 single point, 3 runs (18 atoms, 20 k-points): from 21 s to 48 s (spin-polarised) on 4 vCPUs (AMD EPYC), summing to 1.9 min.", "r²SCAN+rVV10 single point (18 atoms, 80 k-points): 20 s on 16 vCPUs (AMD EPYC).", "r²SCAN+rVV10 relaxation, 2 runs (18 atoms): 20 s (20 k-points, 6 steps) and 32 s (40 k-points, 8 steps) on 16 vCPUs (AMD EPYC).", "r²SCAN+rVV10 single point with band energies, 2 runs (18 atoms, 80 k-points): 27 s (bands at 23 k-points) and 45 s (bands at 66 k-points) on 16 vCPUs (AMD EPYC).", "r²SCAN+rVV10+SOC single point with band energies, 2 runs (18 atoms, 20 k-points): 41 s (bands at 11 k-points) and 66 s (with a search for the band edges over many further k-points) on 16 vCPUs (AMD EPYC).", "Together these used 76 vCPU-minutes."]}}